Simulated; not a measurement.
{"formula": "BaSrGa2Ge2", "space_group": "P6_3/mmc", "property": "Bader charges", "method": {"name": "r²SCAN, with Bader's analysis of the density", "program": "our DFT code", "known_error": "In our tests on over 100 crystals, our DFT code's and VASP's mean charges of an element differed by 0.01 e in the median, and by about 0.3 e at most, in perchlorates, where our DFT code's match a calculation with all the electrons."}, "notes": ["A Bader charge is not an oxidation state: in a salt it's usually smaller, and in an alloy it also counts how the atoms share the space.", "Our own script averages the atoms' charges, and gives any maximum of the density on a bond between two like atoms of a non-metal or metalloid to those atoms.", "Electrons between the atoms, as in an electride, count as an atom's unless the density has a maximum there."], "structure": {"cell": {"a": 4.284, "c": 19.925}, "sites": [["Ba", "2b", 0, 0, 0.25], ["Sr", "2a", 0, 0, 0], ["Ga", "4f", "1/3", "2/3", 0.1341], ["Ge", "4f", "1/3", "2/3", 0.6082]], "relaxed_in": "r²SCAN", "starting_structure": "a calculated one from the Open Quantum Materials Database"}, "values": {"mean_charges_e": {"Ba": 1.16, "Sr": 1.38, "Ga": -0.27, "Ge": -1.0}, "mean_basin_volumes_Å3": {"Ba": 28.8, "Sr": 20.4, "Ga": 23.8, "Ge": 30.7}}, "ground_state": {"method": "r²SCAN", "program": "our DFT code", "energy_above_hull_meV_per_atom": 1, "magnetic_order": "none"}, "run_times": {"this_property": ["Our DFT code, r²SCAN single point with Bader charges (12 atoms, 432 k-points): 30 s on 4 vCPUs (AMD EPYC)."]}}